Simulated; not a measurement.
{"series": "Bi on Mg's site in MgO, at each charge, as a scatterer of heat", "what_changes": "the charge", "about": "These values are gathered from the members' own records, and the series may have further members that aren't given here. A pair of members is compared in the methods that have both. The methods disagree on it if two put it in opposite orders, each by more than any stated margin, and it's otherwise too close to tell if one is within that margin. Signs are counted likewise. A percentage is null where the mean size is within the margin. Agreement between methods doesn't show that they're right.", "quantities": [{"quantity": "the thermal resistivity that 1e20 defects per cm³ add at 300 K, in m K/kW", "methods_and_checks": ["Each value is from VASP's force constants in that method, our T-matrix for one defect, and phono3py's Boltzmann equation, with our own sum over the three lowest branches. HSE06 and PBEsol take part of their force constants from r²SCAN, so the three aren't independent. Scattering by free carriers is left out, and for dopants that give them the measured added resistivity is typically four times r²SCAN's. For other impurities r²SCAN's is typically off by a factor of 1.6, either way. Both missed our pass mark of 1.5. Defects nearly always lower the conductivity, so the tally of signs says little here."], "members": [{"member": "a charge of +3", "r²SCAN": 13.7, "HSE06": 13.7, "PBEsol": 14.0}, {"member": "a charge of +1", "r²SCAN": 13.1, "HSE06": 13.5, "PBEsol": 13.5}], "agreement": {"all methods": {"on_each_member's_sign": {"agree": 2, "disagree": 0}, "on_each_pair's_order": {"agree": 1, "disagree": 0}}, "HSE06 against r²SCAN": {"on_each_member's_sign": {"agree": 2, "disagree": 0}, "on_each_pair's_order": {"agree": 1, "disagree": 0}, "mean_difference": 0.2, "mean_absolute_difference_as_percent_of_the_mean_size": 1.5, "mean_absolute_difference_in_changes_between_members_as_percent_of_their_mean_size": 66.7}, "PBEsol against r²SCAN": {"on_each_member's_sign": {"agree": 2, "disagree": 0}, "on_each_pair's_order": {"agree": 1, "disagree": 0}, "mean_difference": 0.35, "mean_absolute_difference_as_percent_of_the_mean_size": 2.6, "mean_absolute_difference_in_changes_between_members_as_percent_of_their_mean_size": 16.7}}}, {"quantity": "the fall in the conductivity, as a mean over directions, at 300 K with 1e20 defects per cm³, in per cent", "methods_and_checks": ["Each value is from VASP's force constants in that method, our T-matrix for one defect, and phono3py's Boltzmann equation, with our own sum over the three lowest branches. HSE06 and PBEsol take part of their force constants from r²SCAN, so the three aren't independent. Scattering by free carriers is left out, and for dopants that give them the measured added resistivity is typically four times r²SCAN's. For other impurities r²SCAN's is typically off by a factor of 1.6, either way. Both missed our pass mark of 1.5. Defects nearly always lower the conductivity, so the tally of signs says little here."], "members": [{"member": "a charge of +3", "r²SCAN": 40.8, "HSE06": 41.2, "PBEsol": 41.5}, {"member": "a charge of +1", "r²SCAN": 39.8, "HSE06": 40.8, "PBEsol": 40.5}], "agreement": {"margin": 1.0, "all methods": {"on_each_member's_sign": {"agree": 2, "disagree": 0}, "on_each_pair's_order": {"agree": 0, "disagree": 0, "too_close_to_tell": 1}}, "HSE06 against r²SCAN": {"on_each_member's_sign": {"agree": 2, "disagree": 0}, "on_each_pair's_order": {"agree": 0, "disagree": 0, "too_close_to_tell": 1}, "mean_difference": 0.7, "mean_absolute_difference_as_percent_of_the_mean_size": 1.7, "mean_absolute_difference_in_changes_between_members_as_percent_of_their_mean_size": null}, "PBEsol against r²SCAN": {"on_each_member's_sign": {"agree": 2, "disagree": 0}, "on_each_pair's_order": {"agree": 0, "disagree": 0, "too_close_to_tell": 1}, "mean_difference": 0.7, "mean_absolute_difference_as_percent_of_the_mean_size": 1.7, "mean_absolute_difference_in_changes_between_members_as_percent_of_their_mean_size": null}}}, {"quantity": "the guest's mean stiffness against being moved alone, as a change in per cent from that of the atom that it replaces", "methods_and_checks": ["Each value is from VASP's force constants in that method, our T-matrix for one defect, and phono3py's Boltzmann equation, with our own sum over the three lowest branches. HSE06 and PBEsol take part of their force constants from r²SCAN, so the three aren't independent. Scattering by free carriers is left out, and for dopants that give them the measured added resistivity is typically four times r²SCAN's. For other impurities r²SCAN's is typically off by a factor of 1.6, either way. Both missed our pass mark of 1.5."], "members": [{"member": "a charge of +3", "r²SCAN": 217.0, "HSE06": 227.0, "PBEsol": 211.0}, {"member": "a charge of +1", "r²SCAN": 83.0, "HSE06": 84.0, "PBEsol": 85.0}], "agreement": {"margin": 2.0, "all methods": {"on_each_member's_sign": {"agree": 2, "disagree": 0}, "on_each_pair's_order": {"agree": 1, "disagree": 0}}, "HSE06 against r²SCAN": {"on_each_member's_sign": {"agree": 2, "disagree": 0}, "on_each_pair's_order": {"agree": 1, "disagree": 0}, "mean_difference": 5.5, "mean_absolute_difference_as_percent_of_the_mean_size": 3.7, "mean_absolute_difference_in_changes_between_members_as_percent_of_their_mean_size": 6.7}, "PBEsol against r²SCAN": {"on_each_member's_sign": {"agree": 2, "disagree": 0}, "on_each_pair's_order": {"agree": 1, "disagree": 0}, "mean_difference": -2.0, "mean_absolute_difference_as_percent_of_the_mean_size": 2.7, "mean_absolute_difference_in_changes_between_members_as_percent_of_their_mean_size": 6.0}}}]}